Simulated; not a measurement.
{"formula": "Hf2FeNi", "space_group": "P4/mmm", "property": "magnetic ground state among collinear orders", "method": {"name": "r²SCAN", "program": "dft", "known_error": "On metals of V to Ni other than oxides and halides in our tests, it told rightly whether a magnet has a net moment or is an antiferromagnet in 82 of 96, made strong magnets' net moments 14% too large on average, and gave moments to 13 of 22 that have no magnetic order. Its competing phases and elements may have used any of our builds. Put on one zero, their energies agreed within 0.13 meV per atom in nine of ten, but about one magnetic run in fifty ended in another state."}, "notes": ["The moments are spins alone, and a site's is that within a sphere whose radius is about 0.4 of its atom's shortest bond.", "The values with spin–orbit coupling rest on a further run, with no atom moved and the spins started along c. All the others leave it out.", "The polarisation is averaged over about 0.1 eV.", "Moments that are too large can reverse the polarisation's sign, as they do in iron.", "r²SCAN puts the magnetic metals Cr, Fe and Co too low in energy beside many of their compounds, so one that has been made can seem unstable, most of all where that element is among its competing phases.", "In our tests r²SCAN made most magnetic metals' net moments too large, a few by over half. A weak moment can be several times too large, and even a large one may not be real."], "caution": "Some of these results are doubtful; see the notes after them.", "structure": {"cell": {"a": 3.178, "c": 6.249}, "sites": [["Hf", "2g", 0, 0, 0.2463], ["Fe", "1c", 0.5, 0.5, 0], ["Ni", "1d", 0.5, 0.5, 0.5]], "relaxed_in": "r²SCAN", "starting_structure": "a calculated one from the Alexandria database"}, "values": {"magnetic_order": "ferromagnetic", "kind_of_order_is_decided_in_this_method": true, "net_moment_μB_per_formula_unit": 0.98, "magnetisation_T": 0.18, "site_moments_μB": {"Hf": -0.18, "Fe": 1.52, "Ni": 0.22}, "spin_polarisation_at_fermi_level_percent": 12, "with_spin_orbit": {"sizes_of_spin_moments_μB": {"Hf": 0.18, "Fe": 1.53, "Ni": 0.21}, "net_spin_moment_μB_per_formula_unit": 0.96}, "without_it_on_the_same_k_points": {"sizes_of_spin_moments_μB": {"Hf": 0.18, "Fe": 1.52, "Ni": 0.22}, "net_spin_moment_μB_per_formula_unit": 0.99}, "list_of_orders": [{"order": "parallel spins", "energy_meV_per_magnetic_atom": 0}, {"order": "spins opposed in none of the Fe–Fe pairs at 3.18 Å and half at 6.26 Å", "energy_meV_per_magnetic_atom": 11.8}, {"order": "spins opposed in none of the Fe–Fe pairs at 3.18 Å and all at 6.26 Å", "energy_meV_per_magnetic_atom": 40}, {"order": "spins opposed in half of the Fe–Fe pairs at 3.18 Å and none at 6.26 Å", "energy_meV_per_magnetic_atom": 82}, {"order": "spins opposed in all of the Fe–Fe pairs at 3.18 Å and none at 6.26 Å (1.1 μB on Fe)", "energy_meV_per_magnetic_atom": 169}]}, "ground_state": {"method": "r²SCAN", "program": "dft", "energy_above_hull_meV_per_atom": 67}, "notes_on_the_results": {"notes": ["By their coarse meshes of k-points, the list's energies can be several meV off.", "This is the lowest state found from 12 collinear starts. The list's distances and energies, per Fe, are from rougher runs with fewer k-points, on the structure relaxed from parallel spins. With the two compared states relaxed and with the full k-points, the best other state lies 11.5 meV per Fe higher. The best other state turns over less often than the simplest orders do, as with two layers up and two down, or unevenly, as with one spin in four. Against parallel spins, the lowest of the simplest lies at +34 meV per Fe with the full k-points. The list leaves out further states, from +116 up."]}}